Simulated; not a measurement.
{"formula": "K4InCl5", "space_group": "C2/m", "property": "Bader charges", "method": {"name": "r²SCAN+rVV10, with Bader's analysis of the density", "program": "our DFT code", "known_error": "In our tests on over 100 crystals, our DFT code's and VASP's mean charges of an element differed by 0.01 e in the median, and by about 0.3 e at most, in perchlorates, where our DFT code's match a calculation with all the electrons."}, "notes": ["A Bader charge is not an oxidation state: in a salt it's usually smaller, and in an alloy it also counts how the atoms share the space.", "Our own script averages the atoms' charges, and gives any maximum of the density on a bond between two like atoms of a non-metal or metalloid to those atoms.", "The remaining notes are on the crystal's structure and ground state.", "The gap of a halide in r²SCAN+rVV10 is typically 25 to 35% too narrow, by our tests."], "structure": {"cell": {"a": 14.71, "b": 4.41, "c": 10.861, "beta": 119.71}, "sites": [["K", "4i", 0.2025, 0, 0.7984], ["K", "4i", 0.4024, 0, 0.6025], ["In", "2a", 0, 0, 0], ["Cl", "2c", 0, 0, 0.5], ["Cl", "4i", 0.2013, 0, 0.3047], ["Cl", "4i", 0.396, 0, 0.1024]], "relaxed_in": "r²SCAN+rVV10", "starting_structure": "a calculated one from the Alexandria database"}, "values": {"mean_charges_e": {"K": 0.85, "In": 0.77, "Cl": -0.83}, "mean_basin_volumes_Å3": {"K": 21.2, "In": 31.6, "Cl": 37.9}}, "ground_state": {"method": "r²SCAN+rVV10", "program": "our DFT code", "energy_above_hull_meV_per_atom": 33, "magnetic_order": "none"}, "run_times": {"this_property": ["Our DFT code, r²SCAN+rVV10 single point with Bader charges (10 atoms, 144 k-points): 7 s on 16 vCPUs (AMD EPYC)."]}}